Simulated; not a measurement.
{"formula": "MgCdI4", "space_group": "R-3m", "property": "band gap", "method": {"name": "HSE06, without phonons or spin–orbit coupling, but for the values that name the coupling", "program": "dft", "known_error": "In our tests on 31 oxides and halides of Zn, Cd, Ga, In, Ge, Sn or Sb, HSE06's gap was nearly always narrower than the measured one, by 0.55 eV on average."}, "notes": ["HSE06's band edges were sought on its k-mesh, at points where the ground state's bands lie at or near their edges, and where its own levels pointed to a narrower gap. So a place that symmetry doesn't fix is usually taken from those bands, and is only rough.", "The change that spin–orbit coupling makes to the gap is from HSE06 made self-consistent with it.", "Coordinates of k are in the reciprocal axes of the conventional cell."], "structure": {"cell": {"a": 4.201, "c": 41.365}, "sites": [["Mg", "3a", 0, 0, 0], ["Cd", "3b", 0, 0, 0.5], ["I", "6c", 0, 0, 0.2087], ["I", "6c", 0, 0, 0.3733]], "relaxed_in": "r²SCAN+rVV10", "starting_structure": "a calculated one, made by putting other elements into a structure from the Materials Project or the Crystallography Open Database and relaxing it with the learned potential PET-OMat"}, "values": {"band_gap_eV": 3.34, "gap_type": "indirect", "valence_top_at": "near k = (0, 0.07, 1)", "conduction_bottom_at": "zone-boundary point k = (0.5, 0, 0.5)", "least_direct_gap_eV": 3.62, "least_direct_gap_at": "zone-boundary point k = (0, 0.5, 1)", "band_gap_with_spin_orbit_eV": 2.98, "least_direct_gap_with_spin_orbit_eV": 3.38}, "ground_state": {"method": "r²SCAN+rVV10", "program": "dft", "energy_above_hull_meV_per_atom": 2, "band_gap_eV": 2.79, "band_gap_with_spin_orbit_eV": 2.47, "magnetic_order": "none"}, "run_times": {"this_property": ["HSE06 single point with band energies, 2 runs (6 atoms, bands at 3 k-points): 13 s (16 k-points) and 29 s (64 k-points) on 16 vCPUs (Intel Xeon).", "HSE06+SOC single point with band energies (6 atoms, 16 k-points, bands at 3 k-points): 54 s on 16 vCPUs (Intel Xeon).", "Together these used 26 vCPU-minutes."]}}